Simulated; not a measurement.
{"formula": "Hf2ZrV9", "space_group": "R-3m", "property": "electric field gradients and quadrupole couplings", "method": {"name": "r²SCAN", "program": "dft", "known_error": "In our tests on 74 crystals, none a known magnet or with a U, 83 quadrupole couplings lay typically 10% from the measured ones, but small ones can be far off, and in four salts with nearly degenerate d orbitals Fe's Mössbauer splittings were mostly 1.6 to 3 times too large."}, "notes": ["The gradients are for atoms at rest. Vzz is the tensor's principal value of largest size. A coupling is the size of eQVzz/h, for the isotope's tabulated quadrupole moment Q (Stone, IAEA, INDC(NDS)-0833, 2021). A site's number counts its element's sites in the structure's order.", "Spin–orbit coupling is left out, which can move the gradients at and beside Hf. In our tests it moved some heavy elements' by next to nothing, and Bi's in Bi₂Se₃ by over half.", "The remaining notes are on the crystal's structure and ground state.", "r²SCAN can give a metal moments that are too large, or that the real one lacks, and can choose the wrong order."], "caution": "Some of these results are doubtful; see the notes after them.", "values": {"sites": {"Hf": {"Vzz_1e21_V_per_m2": 10.8, "asymmetry": 0.02, "isotope": "177Hf", "quadrupole_coupling_size_MHz": 881, "highest_NQR_line_MHz": 189}, "Zr": {"Vzz_1e21_V_per_m2": 7.75, "asymmetry": 0.1, "isotope": "91Zr", "quadrupole_coupling_size_MHz": 33.0, "highest_NQR_line_MHz": 9.88}, "V1": {"Vzz_1e21_V_per_m2": 3.97, "asymmetry": 0.35, "Vzz_axis": "at 41° to its shortest bond (to V)", "isotope": "51V", "quadrupole_coupling_size_MHz": 4.99, "highest_NQR_line_MHz": 1.06}, "V2": {"Vzz_1e21_V_per_m2": 4.68, "asymmetry": 0.1, "Vzz_axis": "at 29° to its shortest bond (to V)", "isotope": "51V", "quadrupole_coupling_size_MHz": 5.88, "highest_NQR_line_MHz": 1.26}, "V3": {"Vzz_1e21_V_per_m2": 3.33, "asymmetry": 0.32, "isotope": "51V", "quadrupole_coupling_size_MHz": 4.19, "highest_NQR_line_MHz": 0.889}}}, "structure": {"cell": {"a": 5.336, "c": 23.601}, "sites": [["Hf", "6c", 0, 0, 0.145], ["Zr", "3a", 0, 0, 0], ["V", "3b", 0, 0, 0.5], ["V", "6c", 0, 0, 0.3331], ["V", "18h", 0.165, 0.835, 0.2516]], "relaxed_in": "r²SCAN", "starting_structure": "a calculated one from the Alexandria database"}, "ground_state": {"method": "r²SCAN", "program": "dft", "energy_above_hull_meV_per_atom": 83, "magnetic_order": "ferrimagnetic", "kind_of_order_is_decided_in_this_method": false}, "notes_on_the_results": {"notes": ["By Löwdin's projections, V1's d orbitals hold 4.02 electrons, and dxy + dx²−y² − (dxz + dyz)/2 − dz² is −0.15, with z along the axis of Vzz; V2's d orbitals hold 4.10 electrons, and dxy + dx²−y² − (dxz + dyz)/2 − dz² is −0.20, with z along the axis of Vzz; V3's d orbitals hold 3.99 electrons, and dxy + dx²−y² − (dxz + dyz)/2 − dz² is −0.02, with z along the axis of Vzz. These counts move charge from anions to cations, so they compare only between sites with like neighbours, and to about 0.03 electron. A positive imbalance makes Vzz more positive, but uneven p orbitals, which aren't counted, often outweigh it.", "At Hf and Zr, a coarser mesh of k-points may change the gradient by up to a quarter, or by 0.04 × 10²¹ V/m² where it is small.", "The gradients are those of the magnetic state, whose order, uneven filling of the orbitals or slight distortion can give a site a gradient or an asymmetry that the structure's symmetry forbids. Where it makes a site's atoms differ, the largest is given. Vzz runs from +2.92 to +3.33 at V3. An NQR line leaves out the hyperfine field of that order, which would split it.", "The remaining notes are on the crystal's structure and ground state.", "The magnetic order is undecided, since the lowest states are too close to rank with confidence.", "In its magnetic order, a distortion strains the crystal by up to 0.8% and shifts atoms by up to 0.02 Å, which is averaged out in the structure that is given."]}, "run_times": {"this_property": ["r²SCAN single point with electric field gradients, 2 runs (12 atoms, spin-polarised): 4.1 min (480 k-points) and 6.3 min (980 k-points) on 16 vCPUs (Intel Xeon).", "r²SCAN single point (12 atoms, 480 k-points, spin-polarised): 2.5 min on 16 vCPUs (Intel Xeon).", "Together these used 3.4 vCPU-hours."]}}